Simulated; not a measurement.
{"formula": "Ag2PdO2", "space_group": "Immm", "property": "an insulator's quasiparticle gap, as photoemission measures it", "method": {"name": "a repeat of G₀W₀, starting from the crystal as relaxed in r²SCAN", "program": "VASP 6.6.1", "settings": {"start": "r²SCAN"}, "as_run": ["G₀W₀ was repeated only on a coarser k-mesh and with the smaller bases, with no estimate of the repeat's own error. The corrections for finer meshes and for the largest basis are our DFT code's in both results, and are unchecked."], "by_quantity": ["band gap, least direct gap: G₀W₀ from r²SCAN"], "the_first_calculation_in_general": "One step of many-body perturbation theory corrects a starting functional's band edges for screened exchange and correlation. Excitons, phonons and spin–orbit coupling, which usually lower absorption edges, are left out. Started from r²SCAN it averaged 0.1 eV above 24 simple solids' measured gaps, and started from HSE06 0.3, scattering by 0.2. From r²SCAN, shallow filled d levels left gaps too narrow, by 1.4 eV in CuCl and 0.5 in ZnO, probably partly because our basis is incomplete. Our DFT code calculates the quasiparticle levels. Our own scripts extrapolate them in plane waves and k-points, interpolate the corrections onto the crystal's denser bands, and for heavy atoms may estimate spin–orbit coupling from its effect in r²SCAN."}, "caution": "Some of these results are doubtful; see the notes after them.", "values": {"band_gap_by_G₀W₀_from_r²SCAN_in_eV": 0.96, "least_direct_gap_by_G₀W₀_from_r²SCAN_in_eV": 1.74, "excess_of_the_least_direct_gap_over_the_band_gap_by_G₀W₀_from_r²SCAN_in_eV": 0.78}, "structure": {"cell": {"a": 3.01, "b": 4.554, "c": 9.938}, "sites": [["Ag", "4i", 0, 0, 0.3576], ["Pd", "2a", 0, 0, 0], ["O", "4j", 0.5, 0, 0.1392]], "relaxed_in": "r²SCAN", "starting_structure": "a measured one from the Crystallography Open Database"}, "notes_on_the_results": {"notes": ["VASP repeated G₀W₀ from r²SCAN on the ground state's structure, with its own PAW files, on 9 k-points. A band edge lies off that mesh, so the two codes are taken to differ there as they do on it. VASP also repeated the runs that extrapolate the basis, up to a cutoff of 260 eV in the screening, on a coarse mesh. The corrections for finer meshes and higher cutoffs are our DFT code's.", "Band gap by G₀W₀: 0.96 eV with VASP's runs in place of those of our DFT code, against 0.90 from our DFT code alone. The least direct gap is 1.74 eV, against 1.70.", "G₀W₀ was repeated only on a coarser k-mesh and with the smaller bases, with no estimate of the repeat's own error. The corrections for finer meshes and for the largest basis are our DFT code's in both results, and are unchecked."]}, "run_times": {"this_calculation": ["VASP, G₀W₀@r²SCAN quasiparticle energies with their ground state, 3 runs (5 atoms, 9 k-points): from 48 s (192 bands, 100 eV screening cutoff) to 2.8 min (688 bands, 260 eV screening cutoff) on 16 vCPUs (Intel Xeon), summing to 5.0 min."]}}